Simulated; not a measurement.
{"formula": "Sc2Re3Al", "space_group": "P6_3/mmc", "property": "relaxed structure and formation energy", "method": {"name": "r²SCAN", "program": "dft", "known_error": "On alloys and other crystals with few anions or none in our tests, it missed measured formation enthalpies by 0.05 eV per atom and volumes by 1.5% on average. Its competing phases and elements may have used any of our builds. Put on one zero, their energies agreed within 0.13 meV per atom in nine of ten, but about one magnetic run in fifty ended in another state."}, "notes": ["A learned potential took the relaxation's first steps, and DFT finished it. No distortion of lower symmetry was looked for, except any that an order of spins or orbitals brings, so the crystal may be unstable against one.", "The values with spin–orbit coupling rest on a further run, with no atom moved. All the others leave it out.", "The hull is built from a list of measured and predicted phases of these elements, in the same method. Most of those were relaxed by a learned potential and then loosely by DFT, which in a few left the potential's cell as it was.", "In our tests the cohesive energies of 22 transition metals missed by 0.4 eV per atom on average, and a compound carries its elements' errors in proportion.", "The states at the Fermi level are averaged over about 0.1 eV.", "The formation energy is relative to hcp Sc (ferromagnetic in r²SCAN, unlike the real metal; the moments lower that metal by about 40 meV per Sc atom), hcp Re and fcc Al.", "Our list of phases has no other structure of this formula, so none was compared."], "values": {"formation_energy_eV_per_atom": -0.437, "energy_above_hull_meV_per_atom": 0, "cohesive_energy_eV_per_atom": 6.15, "band_gap_eV": 0.0, "states_at_fermi_level_per_eV_per_atom": 0.62, "unenhanced_sommerfeld_coefficient_mJ_per_K2_per_mol_of_atoms": 1.46, "density_g_per_cm3": 10.97, "volume_Å3_per_atom": 17.04, "magnetic_order": "none", "formation_energy_with_spin_orbit_eV_per_atom": -0.433, "band_gap_with_spin_orbit_eV": 0.0, "states_at_fermi_level_with_spin_orbit_per_eV_per_atom": 0.63, "dimensions_of_bonding": 3, "is_polar": false, "nearest_neighbours_Å": {"Re–Re": 2.55, "Re–Al": 2.66, "Sc–Re": 3.06}, "neighbours": {"Sc": "9 Re (6 at 3.06 and 3 at 3.11 Å), 3 Al at 3.07 Å and 4 Sc (1 at 3.18 and 3 at 3.23 Å)", "Re": "4 Re (2 at 2.55 and 2 at 2.67 Å), 2 Al at 2.66 Å and 6 Sc (4 at 3.06 and 2 at 3.11 Å) [icosahedron]", "Al": "6 Re at 2.66 Å and 6 Sc at 3.07 Å [icosahedron]"}, "lowest_mixture_of_other_formulas": [{"formula": "ScRe2", "space_group": "P6_3/mmc", "share_of_atoms": 0.667, "formation_energy_eV_per_atom": -0.381, "structure_is_from": "the Materials Project"}, {"formula": "Sc2ReAl3", "space_group": "P6_3/mmc", "share_of_atoms": 0.333, "formation_energy_eV_per_atom": -0.535, "structure_is_from": "Alexandria"}], "energy_above_that_mixture_meV_per_atom": -5}, "structure": {"cell": {"a": 5.22, "c": 8.665}, "sites": [["Sc", "4f", "1/3", "2/3", 0.0664], ["Re", "6h", 0.8292, 0.6584, 0.25], ["Al", "2a", 0, 0, 0]], "relaxed_in": "r²SCAN", "before_relaxation": {"source": "a calculated one from the Open Quantum Materials Database", "space_group": "P6_3/mmc", "cell": {"a": 5.234, "c": 8.678}, "sites": [["Sc", "4f", "1/3", "2/3", 0.0665], ["Re", "6h", 0.8291, 0.6582, 0.25], ["Al", "2a", 0, 0, 0]]}}, "notes_on_the_results": {"notes": ["The relaxed crystal is itself among the listed phases, one from OQMD.", "No lower state came from starting with parallel or opposed spins."]}, "run_times": {"relaxation_and_ground_state": ["The learned potential PET-MAD, first guess at the structure, which DFT may not use (12 atoms): 10 s on 4 vCPUs (Intel Xeon).", "r²SCAN single point, 10 runs (12 atoms): from 9 s (196 k-points, light settings) to 28 s (196 k-points, spin-polarised, light settings) on 4 vCPUs (Intel Xeon), summing to 3.3 min.", "r²SCAN single point, 2 runs (24 atoms, 96 k-points, spin-polarised, light settings): 23 to 28 s each on 16 vCPUs (Intel Xeon).", "r²SCAN relaxation, 2 runs (12 atoms): 7 s (245 k-points, 5 steps) and 8 s (600 k-points, 3 steps) on 16 vCPUs (Intel Xeon).", "r²SCAN single point with band energies (12 atoms, 320 k-points, bands at 125 k-points): 9 s on 16 vCPUs (Intel Xeon).", "r²SCAN single point with density of states (12 atoms, 144 k-points, 1,152-point k-mesh for the density of states): 31 s on 4 vCPUs (Intel Xeon).", "r²SCAN+SOC single point with density of states (12 atoms, 144 k-points, 1,152-point k-mesh for the density of states): 29 s on 16 vCPUs (Intel Xeon).", "Together these used 44 vCPU-minutes."]}}